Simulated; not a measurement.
{"formula": "Ba4NiO6", "space_group": "R-3c", "property": "electric field gradients and quadrupole couplings", "method": {"name": "r²SCAN+U (U = 2.4 eV on Ni)", "program": "our DFT code", "known_error": "In our tests on 74 crystals, none a known magnet or with a U, 83 quadrupole couplings lay typically 10% from the measured ones, but small ones can be far off, and in four salts with nearly degenerate d orbitals Fe's Mössbauer splittings were mostly 1.6 to 3 times too large."}, "notes": ["The gradients are for atoms at rest. Vzz is the tensor's principal value of largest size. A coupling is the size of eQVzz/h, for the isotope's tabulated quadrupole moment Q (Stone, IAEA, INDC(NDS)-0833, 2021). A site's number counts its element's sites in the structure's order.", "The gradient at Ni is less sure than the known error says. In our repeats of gradients over 0.3 × 10²¹ V/m² that passed our other checks, our DFT code's and VASP's sizes differed by over a quarter at 17 of 48 sites of Ni and 12 of 44 of Ir, against 4% of all others.", "The remaining notes are on the crystal's structure and ground state.", "In a compound of low-spin Fe, Co or Ni without moments, the gap in r²SCAN+U can be too wide as well as too narrow."], "values": {"sites": {"Ba1": {"Vzz_1e21_V_per_m2": -50.5, "asymmetry": 0.0, "isotope": "137Ba", "quadrupole_coupling_size_MHz": 288, "highest_NQR_line_MHz": 144}, "Ba2": {"Vzz_1e21_V_per_m2": -24.8, "asymmetry": 0.24, "isotope": "137Ba", "quadrupole_coupling_size_MHz": 142, "highest_NQR_line_MHz": 71.5}, "Ni": {"Vzz_1e21_V_per_m2": -0.4, "asymmetry": 0.0, "isotope": "61Ni", "quadrupole_coupling_size_MHz": 1.56, "highest_NQR_line_MHz": 0.778}, "O": {"Vzz_1e21_V_per_m2": 13.1, "asymmetry": 0.14, "Vzz_axis": "towards a neighbouring Ni", "isotope": "17O", "quadrupole_coupling_size_MHz": 8.11, "highest_NQR_line_MHz": 2.42}}}, "structure": {"cell": {"a": 10.082, "c": 12.657}, "sites": [["Ba", "6a", 0, 0, 0.25], ["Ba", "18e", 0.3706, 0, 0.25], ["Ni", "6b", 0, 0, 0], ["O", "36f", 0.0187, 0.1688, 0.4105]], "relaxed_in": "r²SCAN+U (U = 2.4 eV on Ni)", "starting_structure": "a guess, made by putting other elements into another crystal's structure, and relaxing or resizing it with learned potentials"}, "ground_state": {"method": "r²SCAN+U", "program": "our DFT code", "energy_above_hull_meV_per_atom": 57, "magnetic_order": "none"}, "notes_on_the_results": {"notes": ["Among the atoms of O, Vzz lies along 6 different directions.", "By Löwdin's projections, O's p orbital along the axis of Vzz holds 1.45 electrons, and the two across it 1.74 each on average. These counts move charge from anions to cations, so they compare only between sites with like neighbours, and to about 0.03 electron. In our tests such counts followed large changes of a gradient, but not always those of about 10%."]}, "run_times": {"this_property": ["Our DFT code, r²SCAN+U single point with electric field gradients (22 atoms, 108 k-points): 14 s on 4 vCPUs (AMD EPYC).", "Our DFT code, r²SCAN+U single point (22 atoms, 108 k-points): 17 s on 4 vCPUs (AMD EPYC).", "Together these used 2.1 vCPU-minutes."]}}